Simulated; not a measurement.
{"formula": "Mg10FeO11", "space_group": "P-1", "property": "band gap", "method": {"name": "HSE06, without phonons or spin–orbit coupling", "program": "dft", "known_error": "In our tests on 44 magnetic insulators of 3d metals, HSE06 missed the measured gap, mostly an edge of absorption, by 0.7 eV on average, and was usually too wide."}, "notes": ["Those differ slightly, which adds to the error of any difference between the runs, and can by itself fail a check.", "Whether the gap is direct is left open, since the calculated cell is nearly 11 copies of a smaller one, whose bands it folds together.", "Excitations within a partly filled d shell can absorb light far below this gap.", "The remaining notes are on the crystal's structure and ground state.", "r²SCAN+U can choose the wrong magnetic order, or give one to a crystal that really has none."], "caution": "The crystal's structure or ground state is in some doubt; see the notes after the results.", "values": {"band_gap_eV": 3.74, "gap_type": null, "least_direct_gap_eV": null, "sizes_of_the_largest_moments_within_atomic_spheres_μB": {"Fe": 3.45}}, "structure": {"cell": {"a": 5.175, "b": 6.688, "c": 6.64, "alpha": 107.59, "beta": 104.72, "gamma": 97.42}, "sites": [["Mg", "2i", 0.0914, 0.8166, 0.3627], ["Mg", "2i", 0.1795, 0.6337, 0.7274], ["Mg", "2i", 0.2732, 0.4517, 0.0903], ["Mg", "2i", 0.3663, 0.2734, 0.4557], ["Mg", "2i", 0.4576, 0.0916, 0.8194], ["Fe", "1a", 0, 0, 0], ["O", "1f", 0.5, 0, 0.5], ["O", "2i", 0.0439, 0.9091, 0.6811], ["O", "2i", 0.1398, 0.7204, 0.0474], ["O", "2i", 0.2268, 0.544, 0.4089], ["O", "2i", 0.3167, 0.3613, 0.7717], ["O", "2i", 0.4219, 0.1867, 0.1406]], "relaxed_in": "r²SCAN+U (U = 2.5 eV on Fe)", "starting_structure": "a calculated one from the Alexandria database"}, "ground_state": {"method": "r²SCAN+U", "program": "dft", "energy_above_hull_meV_per_atom": 6, "band_gap_eV": 3.28, "magnetic_order": "ferromagnetic", "kind_of_order_is_decided_in_this_method": false}, "notes_on_the_results": {"notes": ["The remaining notes are on the crystal's structure and ground state.", "The lowest calculated mixture of competing phases rests on the fitted energy of Fe, with which that metal's compounds are usually off by 0.1 eV for each of its atoms, and seldom by over 0.3. Alloys and other metal-rich compounds of Fe are left out in r²SCAN+U, and one of them might lower the mixture.", "The magnetic order is undecided, since the lowest states are too close to rank with confidence."]}, "run_times": {"this_property": ["HSE06 single point with band energies (22 atoms, 36 k-points, bands at 6 k-points, spin-polarised): 89 s on 16 vCPUs (AMD EPYC).", "PBEsol+U single point, 2 runs (22 atoms, 12 k-points, spin-polarised): 11 to 12 s each on 4 vCPUs (AMD EPYC).", "PBEsol+U search for the lowest filling of the orbitals (22 atoms, 12 k-points, spin-polarised, light settings): 36 s on 4 vCPUs (AMD EPYC).", "HSE06 single point with band energies (22 atoms, 36 k-points, bands at 6 k-points, spin-polarised): 4.0 min on 16 vCPUs (AMD EPYC).", "Together these used 92 vCPU-minutes."]}}